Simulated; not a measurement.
{"formula": "C18H16FN", "space_group": "P-1", "property": "Bader charges", "method": {"name": "r²SCAN+rVV10, with Bader's analysis of the density", "program": "our DFT code", "known_error": "In our tests on over 100 crystals, our DFT code's and VASP's mean charges of an element differed by 0.01 e in the median, and by about 0.3 e at most, in perchlorates, where our DFT code's match a calculation with all the electrons."}, "notes": ["Sites are numbered by element in the order of the structure's list, and are given only where an element's atoms differ by 0.05 e or more.", "A Bader charge is not an oxidation state: in a salt it's usually smaller, and in an alloy it also counts how the atoms share the space.", "Our own script averages the atoms' charges, and gives any maximum of the density on a bond between two like atoms of a non-metal or metalloid to those atoms.", "The remaining notes are on the crystal's structure and ground state.", "In a crystal of molecules, the gap in r²SCAN+rVV10 was typically 35 to 45% narrower than by G₀W₀ in our tests."], "values": {"mean_charges_e": {"C": 0.05, "H": 0.06, "N": -1.21, "F": -0.7}, "charges_of_unlike_sites_e": {"C1": -0.02, "C2": -0.04, "C3": 0.4, "C4": -0.01, "C5": 0.44, "C6": 0.04, "C7": 0.04, "C8": -0.02, "C9": 0.4, "C10": -0.03, "C11": -0.06, "C12": 0.0, "C13": -0.03, "C14": -0.05, "C15": -0.04, "C16": -0.09, "C17": 0.0, "C18": -0.08, "H1": 0.02, "H2": 0.0, "H3": 0.05, "H4": 0.09, "H5": 0.04, "H6": 0.4, "H7": 0.03, "H8": 0.03, "H9": 0.02, "H10": 0.06, "H11": 0.01, "H12": 0.08, "H13": 0.08, "H14": 0.04, "H15": 0.04, "H16": 0.05}, "mean_basin_volumes_Å3": {"C": 10.0, "H": 6.5, "N": 12.2, "F": 15.6}}, "structure": {"cell": {"a": 8.635, "b": 9.521, "c": 9.567, "alpha": 108.84, "beta": 100.36, "gamma": 114.41}, "sites": [["C", "2i", 0.0256, 0.1159, 0.2704], ["C", "2i", 0.028, 0.2051, 0.4187], ["C", "2i", 0.1081, 0.7642, 0.3708], ["C", "2i", 0.1118, 0.8693, 0.5291], ["C", "2i", 0.119, 0.0505, 0.8239], ["C", "2i", 0.1726, 0.6396, 0.3832], ["C", "2i", 0.1934, 0.5414, 0.2299], ["C", "2i", 0.232, 0.6357, 0.1284], ["C", "2i", 0.244, 0.7967, 0.1725], ["C", "2i", 0.2557, 0.0361, 0.6289], ["C", "2i", 0.261, 0.5651, 0.9907], ["C", "2i", 0.2602, 0.1287, 0.777], ["C", "2i", 0.2829, 0.8807, 0.0762], ["C", "2i", 0.3008, 0.6489, 0.8958], ["C", "2i", 0.311, 0.8077, 0.9394], ["C", "2i", 0.3564, 0.5266, 0.2949], ["C", "2i", 0.3584, 0.7275, 0.5176], ["C", "2i", 0.4465, 0.6298, 0.4495], ["H", "2i", 0.0341, 0.3132, 0.7127], ["H", "2i", 0.069, 0.5436, 0.4055], ["H", "2i", 0.0705, 0.4146, 0.1566], ["H", "2i", 0.1314, 0.1742, 0.2276], ["H", "2i", 0.141, 0.3354, 0.4947], ["H", "2i", 0.198, 0.9706, 0.3166], ["H", "2i", 0.251, 0.4404, 0.9578], ["H", "2i", 0.2901, 1.0043, 0.1096], ["H", "2i", 0.322, 0.5902, 0.7887], ["H", "2i", 0.3404, 0.8757, 0.8673], ["H", "2i", 0.3426, 0.7237, 0.6274], ["H", "2i", 0.3671, 0.0957, 0.592], ["H", "2i", 0.3735, 0.2575, 0.8554], ["H", "2i", 0.3974, 0.4478, 0.2188], ["H", "2i", 0.4416, 0.8642, 0.5475], ["H", "2i", 0.4278, 0.3533, 0.481], ["N", "2i", 0.223, 0.8746, 0.3123], ["F", "2i", 0.1224, 0.1408, 0.9679]], "relaxed_in": "r²SCAN+rVV10", "starting_structure": "a measured one from the Crystallography Open Database"}, "ground_state": {"method": "r²SCAN+rVV10", "program": "our DFT code", "energy_above_hull_meV_per_atom": 201, "magnetic_order": "none"}, "notes_on_the_results": {"notes": ["The remaining notes are on the crystal's structure and ground state.", "Its volume ends 6% smaller than in the measured structure from which it began. The calculation leaves out thermal and zero-point expansion."]}, "run_times": {"this_property": ["Our DFT code, r²SCAN+rVV10 single point with Bader charges (72 atoms, 64 k-points): 41 s on 16 vCPUs (AMD EPYC)."]}}